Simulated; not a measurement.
{"formula": "C7H5O2Cl", "space_group": "P2_1", "property": "relaxed structure and formation energy", "method": {"name": "r²SCAN+rVV10", "program": "dft", "known_error": "On molecular and organic crystals with hydrogen in our tests, none with a Hubbard U, it put 14 formation energies 0.1 eV per atom below their measured enthalpies, and made volumes 5% too small, on average. Its competing phases and elements may have used any of our builds. Put on one zero, their energies agreed within 0.13 meV per atom in nine of ten, but about one magnetic run in fifty ended in another state."}, "notes": ["The hull is built from a list of measured and predicted phases of these elements, in the same method. Most of those were relaxed by a learned potential and then loosely by DFT, which in a few left the potential's cell as it was.", "The formation energy leaves out zero-point energy, which matters with so much hydrogen.", "The cohesive energy is relative to free atoms, and not to free molecules.", "An organic compound can lie far above the hull and still keep, since its bonds change only over high barriers.", "A label such as C1 counts that element's sites, in the structure's order.", "The formation energy is relative to graphite, H₂ molecules, O₂ molecules and Cl₂ molecules.", "Our list of phases has no other structure of this formula, so none was compared.", "In a crystal of molecules, the gap in r²SCAN+rVV10 was typically 35 to 45% narrower than by G₀W₀ in our tests."], "structure": {"cell": {"a": 3.701, "b": 5.534, "c": 15.068, "beta": 93.23}, "sites": [["C", "2a", 0.0106, 0, 0.2031], ["C", "2a", 0.0527, 0.0647, 0.2926], ["C", "2a", 0.1258, 0.153, 0.1382], ["C", "2a", 0.2173, 0.2881, 0.316], ["C", "2a", 0.2603, 0.3635, 0.4079], ["C", "2a", 0.2874, 0.3734, 0.1615], ["C", "2a", 0.3358, 0.4417, 0.2493], ["H", "2a", 0.0211, 0.4794, 0.5872], ["H", "2a", 0.117, 0.3298, 0.8151], ["H", "2a", 0.0892, 0.1021, 0.0689], ["H", "2a", 0.396, 0.5385, 0.421], ["H", "2a", 0.4631, 0.6116, 0.2687], ["O", "2a", 0.0662, 0.4107, 0.6473], ["O", "2a", 0.1518, 0.243, 0.4699], ["Cl", "2a", 0.4276, 0.5598, 0.077]], "relaxed_in": "r²SCAN+rVV10", "before_relaxation": {"source": "a measured one from the Crystallography Open Database", "space_group": "P2_1", "cell": {"a": 3.882, "b": 5.651, "c": 15.204, "beta": 93.18}, "sites": [["C", "2a", 0.0129, 0, 0.2029], ["C", "2a", 0.0553, 0.0594, 0.2914], ["C", "2a", 0.1273, 0.1463, 0.1389], ["C", "2a", 0.2152, 0.2761, 0.3143], ["C", "2a", 0.2598, 0.35, 0.4066], ["C", "2a", 0.2853, 0.3596, 0.1622], ["C", "2a", 0.3303, 0.4248, 0.2487], ["H", "2a", 0.027, 0.46, 0.5997], ["H", "2a", 0.095, 0.3584, 0.8133], ["H", "2a", 0.0993, 0.1031, 0.0799], ["H", "2a", 0.3707, 0.4933, 0.4185], ["H", "2a", 0.437, 0.5676, 0.2638], ["O", "2a", 0.0657, 0.4075, 0.6496], ["O", "2a", 0.1621, 0.2376, 0.4688], ["Cl", "2a", 0.423, 0.5431, 0.0788]]}}, "values": {"formation_energy_eV_per_atom": -0.276, "energy_above_hull_meV_per_atom": 265, "cohesive_energy_eV_per_atom": 5.12, "band_gap_eV": 2.64, "gap_is_direct": false, "least_direct_gap_eV": 2.66, "density_g_per_cm3": 1.69, "volume_Å3_per_atom": 10.27, "magnetic_order": "none", "dimensions_of_bonding": 0, "is_polar": true, "nearest_neighbours_Å": {"H–O": 0.99, "C–H": 1.08, "C–O": 1.23, "C–C": 1.38, "C–Cl": 1.74}, "neighbours": {"C1, C3 and C7": "1 H at 1.08 Å and 2 C at 1.38 to 1.41 Å (C–C–C 119 to 120°)", "C2": "1 O at 1.34 Å and 2 C at 1.40 and 1.41 Å", "C4": "3 C (2 at 1.41 and 1 at 1.45 Å)", "C5": "1 H at 1.10 Å, 1 O at 1.23 Å and 1 C at 1.45 Å (O–C–C 123°)", "C6": "2 C at 1.38 and 1.40 Å (121° apart) and 1 Cl at 1.74 Å", "H1": "1 O at 0.99 Å, facing 1 O at 1.79 Å (O–H···O 142°)", "H2, H3, H4 and H5": "1 C at 1.08 to 1.10 Å", "O1": "1 H at 0.99 Å and 1 C at 1.34 Å", "O2": "1 C at 1.23 Å", "Cl": "1 C at 1.74 Å"}, "lowest_mixture_of_other_formulas": [{"formula": "C", "share_of_atoms": 0.467}, {"formula": "(H3O)Cl·2H2O", "space_group": "Cc", "share_of_atoms": 0.367, "formation_energy_eV_per_atom": -1.036, "structure_is_from": "the Materials Project"}, {"formula": "(H3O)Cl", "space_group": "R3m", "share_of_atoms": 0.167, "formation_energy_eV_per_atom": -0.969, "structure_is_from": "the Materials Project"}], "energy_above_that_mixture_meV_per_atom": 265}, "measured": ["Measured at 298 K: a = 3.882 Å, b = 5.651 Å, c = 15.204 Å and β = 93.18° (Zeitschrift für Kristallographie - New Crystal Structures 226, 601, 2011; COD 8103227). The relaxed volume is 7.5% smaller. In the measured cell, the relaxed fractional coordinates put every atom but H within 0.06 Å of its measured place, and every H within 0.24 Å. A measured place of H is often rough, above all where it was found with X-rays, which hardly see H and put it too near the atom that it is bonded to.", "Measured: volume 11.10 Å³/atom (298 K, diffraction)."], "notes_on_the_results": {"notes": ["DFT reaches this structure both by itself and after a learned potential has taken the relaxation's first steps. No distortion of lower symmetry was looked for, except any that an order of spins or orbitals brings, so the crystal may be unstable against one.", "Its volume ends 7% smaller than in the measured structure from which it began. The calculation leaves out thermal and zero-point expansion.", "The strongest bonds, judged by their lengths, form separate C₇H₅O₂Cl groups, and the shortest contact between those is H–O at 2.27 Å. Between atoms other than H it is O–O at 2.86 Å.", "No moments survive from a start with parallel spins.", "The band gap is indirect, from a point near k = (0.29, 0.4, −0.5) to a point near k = (0.5, 0.47, −0.5). The least direct gap lies at a point near k = (0.5, 0.47, −0.5). Here k is in the reciprocal axes of the conventional cell."]}, "run_times": {"relaxation_and_ground_state": ["The learned potential PET-MAD, first guess at the structure, which DFT may not use (30 atoms): 18 s on 4 vCPUs (AMD EPYC).", "r²SCAN+rVV10 single point, 2 runs (30 atoms, 30 k-points, spin-polarised): 10 to 11 s each on 16 vCPUs (AMD EPYC).", "r²SCAN+rVV10 relaxation, 5 runs (30 atoms): from 7 s (30 k-points, 2 steps) to 23 s (30 k-points, 15 steps) on 16 vCPUs (AMD EPYC), summing to 74 s.", "r²SCAN+rVV10 single point with band energies, 3 runs (30 atoms, 30 k-points): from 5 s (bands at 9 k-points) to 12 s (bands at 72 k-points) on 16 vCPUs (AMD EPYC), summing to 28 s.", "Together these used 34 vCPU-minutes."]}}